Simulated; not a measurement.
{"formula": "La2Zn3GaAl4", "space_group": "P-4m2", "property": "optical response and colour of a metal", "method": {"name": "r²SCAN", "program": "dft", "known_error": "In our tests on 21 metals, its reflectance near 633 nm missed the measured one by 4 percentage points in the median, but by 19 to 28 in copper, TiN and AuAl₂, and in an earlier test by 38 in VN."}, "notes": ["The spectrum is that of independent particles, without local fields or spin–orbit coupling. The free electrons' damping isn't calculated, but taken as 0.1 eV. The transitions between bands are smeared by 0.1 eV, and their lifetimes, which would smooth peaks and dips, are left out.", "A reflectance is a flat surface's at normal incidence, and the colour is that of its mirror reflection in daylight. They and ε are means over polarisations. The film is free-standing and has that mean ε, and the sunlight is AM1.5G. The sphere is far smaller than the wavelength, and a value for a range is a mean over photon energy.", "r²SCAN misplaces the f levels of La, so the transitions from or to them are unreliable.", "The lowest plasmon is taken as the first energy at which ε₁ rises through zero with an ε₂ under 2, or under 5 if that zero is sharp. The strongest peak of energy loss can lie far higher. Over 8 eV ε₁ often grazes zero, so the plasmon can be many eV wide, and another zero could have counted. Its energy hasn't been tested against measurement."], "structure": {"cell": {"a": 4.311, "c": 10.739}, "sites": [["La", "2g", 0, 0.5, 0.2467], ["Zn", "1a", 0, 0, 0], ["Zn", "2g", 0, 0.5, 0.6349], ["Ga", "1b", 0.5, 0.5, 0], ["Al", "1c", 0.5, 0.5, 0.5], ["Al", "1d", 0, 0, 0.5], ["Al", "2g", 0, 0.5, 0.8666]], "relaxed_in": "r²SCAN", "starting_structure": "a calculated one from the Alexandria database"}, "values": {"unscreened_plasma_energy_of_free_electrons_eV": 3.75, "least_unscreened_plasma_energy_over_polarisations_eV": 2.53, "polarisation_of_plasmon_and_onset": "across c", "lowest_plasmon_eV": 13.39, "interband_onset_eV": null, "reflectance_percent": {"450 nm": 60, "550 nm": 58, "633 nm": 59, "650 nm": 59}, "permittivity_at_633_nm": {"ε1": 0.68, "ε2": 29}, "interband_ε2": {"0.5 eV": 62, "0.75 eV": 45, "1 eV": 39, "1.25 eV": 32, "1.5 eV": 27, "2 eV": 28, "3 eV": 19, "5 eV": 7.9}, "colour_CIELAB": {"L*": 81, "a*": 2, "b*": -1, "C*": 2}, "sunlight_absorbed_by_an_opaque_piece_percent": 39, "daylight_through_a_10_nm_film_percent": 17, "width_of_hyperbolic_range_eV": 0.0, "absorption_of_a_small_sphere_in_water_um2_per_um3": {"400 to 700 nm": 11, "700 to 1350 nm": 4.6}, "mean_interband_ε2_from_800_to_2500_nm": 39}, "ground_state": {"method": "r²SCAN", "program": "dft", "energy_above_hull_meV_per_atom": 12, "magnetic_order": "none"}, "notes_on_the_results": {"notes": ["The free electrons' plasma energy is 3.75 eV (4.2 across c and 2.5 along c). The plasmon is given for light polarised across c, where the crystal conducts best. That polarisation's ε₁ first rises through zero at 1.31 eV, but with an ε₂ of 29 that is too damped to count as a plasmon. The lowest zero that is sharp, or has little loss, is the plasmon at 13.39 eV.", "For light polarised across c, the ε₂ of the transitions between bands is already over 1 at 0.3 eV, the lowest energy that is looked at, so no onset is given. A clear window, in which it stays under 1 just above the plasmon, is looked for only where the plasmon lies under 5 eV.", "At 633 nm, by axis, ε is 1.4 + 32i across c and −0.79 + 23i along c. Depending on the polarisation, it reflects 60% across c and 56% along c, a contrast of 4 points.", "The absorption of a small sphere of it in water has no strong, clear peak between 0.5 and 5 eV, but rises to 61 μm² per μm³ by 5 eV. The sphere's plasmon needs ε₁ near −3.5 and a small ε₂.", "From 0.66 eV to 1.14 eV, ε₁ is negative for one polarisation and positive for another, and that is the widest of several such stretches. But to count as hyperbolic it has to be larger in size than ε₂ in both, and no such range is 0.05 eV wide. Within that stretch it comes nearest at 0.89 eV, where ε is −8.6 + 41i across c and 9.2 + 44i along c."]}, "run_times": {"this_property": ["r²SCAN single point with independent-particle optics (10 atoms, 294 k-points, 147-point k-mesh for the optics, 124 bands, k·p interpolation between the k-points): 75 s on 4 vCPUs (AMD EPYC)."]}}